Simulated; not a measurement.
{"property": "binding of a point defect to a dislocation", "host": "AlN", "host_structure": "wurtzite", "dislocation": "perfect basal screw dislocation", "burgers_vector": "1/3⟨11-20⟩, 3.11 Å long", "line": "⟨11-20⟩", "form": "shuffle set, in the middle of a six-membered ring (rings as seen along the line)", "defect": "Ti in place of Al", "series": ["Substitutes for Al, and its vacancy, at the perfect basal screw dislocation (shuffle set) in AlN, by defect", "Ti in place of Al at the dislocations of AlN, by dislocation"], "definition": "The defect's energy in the perfect crystal less that at its best place found at the core, each over the same cell without it, so that a positive value means attraction. The defect is defined by the atoms added and removed, and may take any shape. The main value has the Fermi level at the middle of each method's own gap, and on each side the charge that HSE06 makes stable there, among those found. The cores' own bands keep their filling.", "cell": "A periodic cell of 576 atoms, 12.4 Å long along the line, has two straight dislocations of opposite sign. Each lies 15 Å from the nearest other, and the cell was strained to cancel its mean stress, except along the line. They were begun undissociated, and the cell is too small for widely split partials. One dislocation takes the defect.", "method": "Plane-wave PAW DFT in our DFT code, at 0 K, with no vibrations or spin–orbit coupling. Every run has a cutoff of 330 eV (the middle of its fade, and below the program's default for many elements) and Gaussian smearing of 0.01 eV. r²SCAN relaxed the structures, at its own lattice. The values in HSE06 and a dielectric-dependent r²SCAN hybrid (23.6% exact exchange, which is 1/ε∞ in r²SCAN) are single points on those. Each supercell's energy follows our DFT code's search for lower electronic states, magnetic ones included. The reference is a perfect supercell of 576 atoms with the same length along the line. Forces are under 0.02 eV/Å, at the k-point (¼, ¼, ¼). Charged cells have Kumagai and Oba's correction, with r²SCAN's static permittivity (a mean of 8.2), and the two cells are aligned by the potential at the atoms farthest from the cores. A charge counts only where our own test finds its carriers bound to the defect, and not spread through the cell or along a core. A carrier that only a hybrid's own relaxation would trap is missed.", "search": "At the core the learned potential PET-MAD made 57 relaxations, from unlike sites and from random leaps. At each charge of the main search another learned potential relaxed 35 starts. DFT relaxed 10 structures: the lowest of those and some sites picked for their strain or bonding, and at other charges its own lowest. The perfect crystal was searched likewise, with 3 in DFT.", "known_errors": "This kind of calculation missed its small check against measurements. In Si, r²SCAN binds neutral O 44% and neutral B 90% more strongly than measured, and neutral Au 53% more weakly, though measurements average over sites. A weaker check of sites, mostly against images of nitride alloys, passed with 9 of 10: in eight cases in GaN, AlN and diamond (four from one experiment) r²SCAN puts the solute on the observed side of the core, as its size alone would, and in GaN it picks the dislocation that gathers more Al, but not the one that gathers more Mg. Binding energies in other hosts, and the charge levels, are unchecked. In 15 repeats, a cell with 1.8 times the atoms changed r²SCAN's binding by 0.025 eV (3%) on average, and by up to 0.08 eV (20%) for a charged dopant in GaAs. In 5, a longer line changed it by 0.016 eV (1%) on average. In 29 random cases, two searches from different seeds, one twice as wide and neither with exchanges of atoms, gave main values within 0.05 eV in 25. For a vacancy and an interstitial in SiC they differed by 0.6 and 0.7 eV (19 and 66%). In 6 cases the energy at some charge differed by over 0.1 eV, so the other charges and the levels are less sure. On 67 bindings in 14 semiconductors, r²SCAN in VASP differed by 0.024 eV (2%) on average, and at most by 0.18 eV (43%), for Cu in InP. That leaves out five in which VASP ended in another spin state, and those in which it gave no value. In 58 tests of r²SCAN, PBEsol and RPBE on small cells, these settings gave forces within 0.5% of those at 600 eV with the default cores.", "charge": {"at_the_core": 1, "in_the_perfect_crystal": 1}, "binding_energy_eV": {"r²SCAN": 0.7, "HSE06": 0.65, "dielectric-dependent r²SCAN hybrid": 0.68}, "agreement": "All find attraction. They span 0.05 eV, or 7% of their mean size.", "second_code": {"about": "r²SCAN single points on the same structures and k-points, in VASP at 520 eV with its own PAW files and from the same starting moments, with the charge +1 on both sides.", "binding_eV": {"VASP": 0.7, "our DFT code": 0.7}}, "by_charge": {"+1": {"r²SCAN at the core": "4 N at 1.85–2.09 Å, 0.0 μB", "r²SCAN in the perfect crystal": "4 N at 1.92–1.93 Å, 0.0 μB", "binding_eV": {"r²SCAN": 0.7, "HSE06": 0.65}}, "0": {"r²SCAN at the core": "4 N at 1.99–2.16 Å, 1.0 μB", "r²SCAN in the perfect crystal": "4 N at 1.96–2.07 Å, 1.0 μB", "binding_eV": {"r²SCAN": 1.4, "HSE06": 1.32}}, "−1": {"r²SCAN at the core": "4 N at 2.06–2.24 Å, 2.0 μB", "r²SCAN in the perfect crystal": "4 N at 2.06–2.22 Å, 2.0 μB", "binding_eV": {"r²SCAN": 1.97, "HSE06": 1.88}}}, "charge_levels": {"about": "Transitions between the charges that count, in eV above the perfect crystal's valence edge, so with no shallow, hydrogen-like ones. HSE06 has only the charges that r²SCAN makes stable in or near its gap, at the core or in the crystal. The core's are given only within the window in which the clean core stays neutral, as judged by the clean array's bands and by opening a bond to trap two carriers, with like trials of one. Here it's narrowed by a deeper trap, which separate runs found by relaxing a guest's charged form without the guest.", "r²SCAN": {"crystal's_gap": 4.91, "in_the_perfect_crystal": {"+1/0": 3.24, "0/−1": 4.38}, "window": [0.28, 4.6], "at_the_core": {"+1/0": 2.54, "0/−1": 3.81}, "binding_eV_with_the_Fermi_level_at_the_window's_ends": [0.7, 1.97]}, "HSE06": {"crystal's_gap": 5.59, "in_the_perfect_crystal": {"+1/0": 3.55, "0/−1": 4.93}, "window": [0.27, 5.17], "at_the_core": {"+1/0": 2.89, "0/−1": 4.37}, "binding_eV_with_the_Fermi_level_at_the_window's_ends": [0.65, 1.88]}}, "by_place": {"about": "r²SCAN's binding at each unlike place that it relaxed, with the charge 0 there and in the perfect crystal.", "columns": ["x from the core's middle (Å)", "y", "the clean site's volume (% over the crystal's)", "nearest atoms", "binding (eV)"], "rows": [[1.0, -0.9, 3.4, "4 N at 1.99–2.16 Å", 1.4], [-0.7, 1.6, 2.7, "4 N at 2.00–2.14 Å", 1.12], [-1.7, -0.8, 0.8, "4 N at 1.92–2.13 Å", 0.94], [1.9, 1.6, -0.3, "4 N at 1.98–2.06 Å", 0.44], [7.3, 6.5, 0.0, "4 N at 1.96–2.06 Å", 0.01, "between the dislocations"]]}, "structures_in_r²SCAN": {"about": "Of the main states. Atoms are given in Å from the guest, with z along the line, and at the core y normal to (0001). The crystal's nearest neighbours are 1.89 Å apart. A Löwdin charge depends on its basis, and suits only a comparison of the two places.", "clean_core": {"period_ang": 3.11, "in_6.21_ang_of_line": {"rings_of_3_4_5_or_7_atoms": {}, "atoms_without_their_four_usual_neighbours": {}}, "shortest_and_longest_bonds_ang": {"Al–N": [1.84, 2.08]}, "least_and_greatest_bond_angle_deg": [91, 133]}, "at_the_core": {"ang_from_the_core's_middle": 1.8, "clean_site's_Voronoi_volume_percent_over_the_crystal's": 2.7, "clean_site's_neighbours": {"N": 4}, "electron's_potential_energy_at_the_clean_site_over_the_far_atoms'_eV": -0.53, "nearest_atoms": "4 N at 1.85–2.09 Å", "ang_off_its_site": 0.14, "host_atoms_that_moved_over_0.3_bonds": 0, "Lowdin_charge_e": 1.31, "moment_added_to_the_cell_muB": 0.0, "charge_correction_eV": 0.12, "atoms": ["Ti 0.00 0.00 0.00", "N -1.04 -0.55 -1.43", "N -0.06 1.93 -0.19", "N 1.72 -0.55 -0.88", "N -1.11 -0.58 1.67", "N 1.64 -0.54 2.20", "Al 2.70 0.07 0.72", "Al -1.01 -2.49 -0.85", "Al -0.08 0.04 3.06", "Al -1.01 2.54 1.42", "N -0.01 -3.01 0.82", "Al -2.84 0.08 -1.33", "Al 1.76 2.54 -0.57", "Al -1.00 2.55 -1.74", "Al 0.00 0.08 -3.26", "Al -2.86 0.07 1.77", "Al 1.74 -2.48 -1.54"]}, "in_the_perfect_crystal": {"nearest_atoms": "4 N at 1.92–1.93 Å", "ang_off_its_site": 0.05, "host_atoms_that_moved_over_0.3_bonds": 0, "Lowdin_charge_e": 1.33, "moment_added_to_the_cell_muB": 0.0, "charge_correction_eV": 0.12, "atoms": ["Ti 0.00 0.00 0.00", "N 1.83 -0.56 0.00", "N -0.92 -0.56 -1.59", "N -0.92 -0.56 1.59", "N 0.00 1.93 0.00", "N 0.00 -3.01 0.00", "Al -0.91 -2.49 -1.57", "Al -0.91 -2.49 1.57", "Al 1.82 -2.49 0.00", "Al -0.91 2.55 -1.58", "Al -0.91 2.55 1.58", "Al 1.83 2.55 0.00", "Al 0.01 0.05 -3.15", "Al 0.01 0.05 3.15", "Al 2.72 0.05 -1.58", "Al 2.72 0.05 1.58", "Al -2.74 0.05 1.56", "Al -2.74 0.05 -1.56"]}}, "run_times": ["r²SCAN relaxation of the host alone in the dipole's cell, with a search for lower electronic states, in our DFT code (576 atoms): 324 s on 16 vCPUs (AMD EPYC).", "a search of a defect's sites and shapes, with the learned potential PET-MAD, 2 runs (576 atoms): 233 to 265 s each on 16 vCPUs (Intel Xeon).", "r²SCAN relaxation of the defect in the dipole's cell, with a search for lower electronic states, in our DFT code, 10 runs (576 atoms): 25 to 46 s each on one H100.", "relaxations with a learned potential, and not DFT, 6 runs (576 atoms): 3 to 13 s each on one shared H100.", "HSE06 single point of the defect in the dipole's cell, with a search for lower electronic states, in our DFT code, 3 runs (576 atoms): 41 to 92 s each on one H100.", "HSE06 single point of the host alone in the dipole's cell, with a search for lower electronic states, in our DFT code (576 atoms): 27 s on one H200.", "r²SCAN relaxation of carriers that the clean core traps, in the dipole's cell, with a search for lower electronic states, in our DFT code, 4 runs (576 atoms): 396 to 1,771 s each on 16 vCPUs (AMD EPYC, Intel Xeon).", "HSE06 single point of carriers that the clean core traps, in the dipole's cell, with a search for lower electronic states, in our DFT code (576 atoms): 1,418 s on 32 vCPUs (AMD EPYC).", "dielectric-dependent r²SCAN hybrid single point of the defect in the dipole's cell, with a search for lower electronic states, in our DFT code (576 atoms): 52 s on one H100.", "dielectric-dependent r²SCAN hybrid single point of the host alone in the dipole's cell, with a search for lower electronic states, in our DFT code (576 atoms): 50 s on one H200.", "r²SCAN relaxation of the host alone in the perfect supercell, with a search for lower electronic states, in our DFT code (576 atoms): 280 s on 16 vCPUs (AMD EPYC).", "r²SCAN relaxation of the defect in the perfect supercell, with a search for lower electronic states, in our DFT code, 3 runs (576 atoms): 40 to 44 s each on one H100.", "HSE06 single point of the defect in the perfect supercell, with a search for lower electronic states, in our DFT code, 3 runs (576 atoms): 53 to 91 s each on one H100.", "HSE06 single point of the host alone in the perfect supercell, with a search for lower electronic states, in our DFT code (576 atoms): 33 s on one H100.", "dielectric-dependent r²SCAN hybrid single point of the defect in the perfect supercell, with a search for lower electronic states, in our DFT code (576 atoms): 44 s on one H100.", "dielectric-dependent r²SCAN hybrid single point of the host alone in the perfect supercell, with a search for lower electronic states, in our DFT code (576 atoms): 37 s on one H200."]}